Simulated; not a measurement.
{"formula": "CaCrNiP2", "space_group": "I-4m2", "property": "magnetocrystalline anisotropy and orbital moments", "method": {"name": "r²SCAN with spin–orbit coupling, in the projected form, by second variation, summed by tetrahedra", "program": "dft", "known_error": "On 20 ferromagnetic metals in our tests, given their measured structures and orders, it had the measured easy direction for 16 and the anisotropy constant within a factor of two for 10, but another order can reverse its sign. r²SCAN has no unique form for spins that can tilt. On 60 random magnets with small cells, in the DFT code but with smearing, older PAW data and coarser k-meshes, the spin–orbit part in its multicollinear form, which we trust less, differed from the projected form's by a median of 21%, and had the other sign for 6. In the projected form, second variation came within 10% of self-consistent runs for 56 of the 58 of those that had both."}, "notes": ["The anisotropy field is 2K/M, the magnetic hardness is √(K/μ₀M²), and the bound on the energy product is for a coercivity as large as that field.", "The anisotropy is for 0 K, and includes the dipolar energy. We haven't tested the orbital moments against measurements.", "The remaining notes are on the crystal's structure and ground state.", "r²SCAN puts the magnetic metals Cr, Fe and Co too low in energy beside many of their compounds, so one that has been made can seem unstable, most of all where that element is among its competing phases.", "r²SCAN can give a metal moments that are too large, or that the real one lacks, and can choose the wrong order."], "values": {"anisotropy_constant_MJ_per_m3": 0.33, "anisotropy_energy_meV_per_magnetic_atom": 0.17, "easy_axis": "c", "direction_is_clear_of_the_k_point_error": true, "anisotropy_field_T": 3.0, "magnetic_hardness_parameter": 2.3, "bound_on_the_energy_product_kJ_per_m3": 16, "spin_magnetisation_T": 0.28, "orbital_moments_μB": {"spins along c": {"Ca": -0.002, "Cr": -0.013, "Ni": 0.03}, "spins along a": {"Ca": -0.001, "Cr": -0.001, "Ni": 0.016}}}, "structure": {"cell": {"a": 3.774, "c": 11.475}, "sites": [["Ca", "2a", 0, 0, 0], ["Cr", "2c", 0, 0.5, 0.25], ["Ni", "2d", 0, 0.5, 0.75], ["P", "4e", 0, 0, 0.3625]], "relaxed_in": "r²SCAN", "starting_structure": "a calculated one from the Alexandria database"}, "ground_state": {"method": "r²SCAN", "program": "dft", "energy_above_hull_meV_per_atom": 34, "magnetic_order": "ferrimagnetic"}, "notes_on_the_results": {"notes": ["Spin–orbit coupling is added to the collinear state by second variation. In r²SCAN the spin moments within atomic spheres are Cr 2.17, Ni −0.37, P −0.10 μB. The magnetic atoms are taken to be those of Cr.", "The easy axis is c. Spins at right angles to it, along a, cost 0.170 meV per magnetic atom more, so K = 0.334 MJ/m³, to within about 0.003 from the k-points and how they are summed.", "In meV per magnetic atom, the energy along a less that along c is made of +0.170 from spin–orbit coupling in second variation with smearing, +0.000 from removing the smearing and +0.000 from the dipolar fields between the atoms (without a sample's shape). Half the change in each element's spin–orbit energy is Ca +0.006, Cr +0.216, Ni −0.043, P −0.007. That splits what two elements cause together equally between them, and would add up to the first part if second order were exact.", "Orbital moments are means over a site's atoms, projected on orthogonalised (Löwdin) atomic orbitals, in second variation, and positive where parallel to the atom's spin.", "The dipolar part is summed over the spin density of the run without spin–orbit coupling. It leaves out each atom's field on itself, taking an atom to be all the points that lie nearest to it. With touching spheres as the atoms, it would be +0.004 meV per magnetic atom, in place of +0.000.", "In its projected form, r²SCAN sees the spin density only along the direction that is being tested, so a tilt of the spins away from that direction has no exchange field.", "The finest k-mesh has 4,096 points. The directions' energies are summed on it by tetrahedra, which have no smearing but converge more slowly with the k-mesh. The density, the spin and orbital moments and the elements' shares have a Gaussian smearing of 0.1 eV. The PAW data and the cutoff, of 528 eV, are the defaults of the DFT code."]}, "run_times": {"this_property": ["r²SCAN single point (5 atoms, 512 k-points, spin-polarised): 20 s on 4 vCPUs (Intel Xeon).", "NumPy and SciPy, dipolar sum over the spin density: 3 s on 4 vCPUs (Intel Xeon).", "r²SCAN single point with force-theorem magnetic anisotropy, continued from the converged state, 2 runs (5 atoms, 512 k-points, spin-polarised): 33 s and 2.0 min (4,096-point k-mesh for the non-self-consistent bands) on 4 vCPUs (Intel Xeon).", "Together these used 12 vCPU-minutes."]}}